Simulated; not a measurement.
{"formula": "C15H11N5O", "space_group": "P-1", "property": "band gap", "method": {"name": "HSE06, without phonons or spin–orbit coupling, but for the values that name the coupling", "program": "dft", "known_error": ""}, "notes": ["Coordinates of k are in the reciprocal axes of the conventional cell."], "values": {"band_gap_eV": 2.84, "gap_type": "indirect", "valence_top_at": "zone-boundary point k = (0.5, 0, 0)", "conduction_bottom_at": "zone-boundary point k = (−0.5, 0.5, 0.5)", "least_direct_gap_eV": 2.88, "least_direct_gap_at": "zone-boundary point k = (0.5, 0, 0)", "band_gap_with_spin_orbit_eV": 2.84}, "structure": {"cell": {"a": 5.66, "b": 9.916, "c": 11.371, "alpha": 89.61, "beta": 101.1, "gamma": 103.12}, "sites": [["C", "2i", 0.01, 0.151, 0.1337], ["C", "2i", 0.0547, 0.667, 0.439], ["C", "2i", 0.0939, 0.8762, 0.6099], ["C", "2i", 0.1204, 0.9936, 0.6985], ["C", "2i", 0.122, 0.2277, 0.4188], ["C", "2i", 0.1406, 0.3323, 0.5032], ["C", "2i", 0.1835, 0.365, 0.9584], ["C", "2i", 0.2012, 0.1559, 0.0731], ["C", "2i", 0.2707, 0.7702, 0.468], ["C", "2i", 0.2745, 0.454, 0.872], ["C", "2i", 0.2814, 0.2507, 0.9832], ["C", "2i", 0.2912, 0.873, 0.5543], ["C", "2i", 0.4404, 0.6918, 0.1608], ["C", "2i", 0.4622, 0.427, 0.8131], ["C", "2i", 0.4684, 0.2235, 0.9229], ["H", "2i", 0.0412, 0.5843, 0.3743], ["H", "2i", 0.0452, 0.387, 0.0046], ["H", "2i", 0.0548, 0.0806, 0.6549], ["H", "2i", 0.1245, 0.7871, 0.8685], ["H", "2i", 0.2751, 0.2294, 0.374], ["H", "2i", 0.3077, 0.414, 0.5233], ["H", "2i", 0.3144, 0.0302, 0.7415], ["H", "2i", 0.3013, 0.7153, 0.2057], ["H", "2i", 0.4258, 0.7696, 0.425], ["H", "2i", 0.4626, 0.9506, 0.5808], ["H", "2i", 0.4653, 0.8697, 0.0554], ["O", "2i", 0.3642, 0.6133, 0.7502], ["N", "2i", 0.0245, 0.0476, 0.2093], ["N", "2i", 0.2138, 0.9899, 0.1985], ["N", "2i", 0.2163, 0.5699, 0.832], ["N", "2i", 0.3198, 0.055, 0.1157], ["N", "2i", 0.4851, 0.4734, 0.2616]], "relaxed_in": "r²SCAN+rVV10", "starting_structure": "a measured one from the Crystallography Open Database"}, "ground_state": {"method": "r²SCAN+rVV10", "program": "dft", "energy_above_hull_meV_per_atom": 336, "band_gap_eV": 2.17, "magnetic_order": "none"}, "notes_on_the_results": {"notes": ["Spin–orbit coupling doesn't change the gap in r²SCAN on this structure, and so is taken not to change HSE06's."]}, "run_times": {"this_property": ["HSE06 single point with band energies (64 atoms, 16 k-points, bands at 4 k-points): 30 s on 32 vCPUs (Intel Xeon).", "r²SCAN single point, 2 runs (64 atoms): 13 s (16 k-points) and 29 s (72 k-points) on 16 vCPUs (Intel Xeon).", "r²SCAN single point with band energies, 2 runs (64 atoms, 16 k-points): 22 s (bands at 29 k-points) and 45 s (bands at 80 k-points) on 16 vCPUs (Intel Xeon).", "r²SCAN+SOC single point with band energies (64 atoms, 16 k-points, with a search for the band edges over many further k-points): 51 s on 16 vCPUs (Intel Xeon).", "Together these used 59 vCPU-minutes.", "Of these, the runs added for a study of the band edges with spin–orbit coupling (methods run: r²SCAN, r²SCAN+SOC) used 43 vCPU-minutes.", "A calculation may also rest on runs that weren't added for it."]}}